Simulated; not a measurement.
{"formula": "Pd6Au3Al", "space_group": "P2_1/m", "property": "plasma frequency and Fermi velocity", "method": {"name": "r²SCAN", "program": "The DFT code and BoltzTraP2 26.3.1", "known_error": "In our tests on 28 metals, its plasma frequencies missed the measured ones by 13% in the median and were mostly too high, most of all in the magnets Fe and FeSn, at 1.7 and 2.6 times the measured."}, "notes": ["BoltzTraP2 interpolated the bands from 10418 irreducible k-points. The sums over the Fermi surface are at 300 K, without spin–orbit coupling. The plasma frequency is Drude's, unscreened. All electrons are taken to have one mean free path λ, which isn't calculated. Correlations that make electrons heavier are left out."], "values": {"plasma_frequency_eV": 4.41, "rms_fermi_velocity_1e5_m_per_s": 4.75, "resistivity_times_mean_free_path_1e-16_ohm_m2": 14.3, "lowest_plasma_frequency_eV": 4.11, "highest_plasma_frequency_eV": 4.77, "resistivity_times_mean_free_path_along_best_axis_1e-16_ohm_m2": 12.8, "resistivity_times_mean_free_path_along_worst_axis_1e-16_ohm_m2": 16.3}, "structure": {"cell": {"a": 8.529, "b": 4.073, "c": 8.965, "beta": 94.15}, "sites": [["Pd", "2e", 0.0456, 0.25, 0.3899], ["Pd", "2e", 0.154, 0.25, 0.6908], ["Pd", "2e", 0.2151, 0.25, 0.9904], ["Pd", "2e", 0.4509, 0.25, 0.5991], ["Pd", "2e", 0.6578, 0.25, 0.1995], ["Pd", "2e", 0.8792, 0.25, 0.8265], ["Au", "2e", 0.3438, 0.25, 0.2898], ["Au", "2e", 0.5537, 0.25, 0.9034], ["Au", "2e", 0.7533, 0.25, 0.5076], ["Al", "2e", 0.9382, 0.25, 0.1202]], "relaxed_in": "r²SCAN", "starting_structure": "a calculated one from the Alexandria database"}, "ground_state": {"method": "r²SCAN", "program": "dft", "energy_above_hull_meV_per_atom": 1, "magnetic_order": "none"}, "notes_on_the_results": {"notes": ["The plasma frequency is 4.77 eV at 16° from c, 4.31 along b and 4.11 at 16° from the normal to the bc plane, with a root mean square of 4.41. On their own k-mesh, these sums have 0.51 states per eV and atom at the Fermi level.", "The resistivity times λ is 12.8 × 10⁻¹⁶ Ω m² at 18° from c, 14.3 along b and 16.3 at 18° from the normal to the bc plane, with a harmonic mean of 14.3."]}, "run_times": {"this_property": ["r²SCAN single point with band energies, 38 runs (20 atoms, 150 k-points): from 25 s (bands at 77 k-points) to 2.3 min (bands at 320 k-points) on 16 vCPUs, summing to 46 min.", "BoltzTraP2, band interpolation and Boltzmann transport, 4 runs (20 atoms, 12 bands): from 4 s (77 irreducible k-points) to 10 s (1,331 irreducible k-points) on 4 vCPUs (AMD EPYC), summing to 25 s.", "BoltzTraP2, band interpolation and Boltzmann transport, 2 runs (20 atoms, 12 bands): 44 s (3,736 irreducible k-points) and 6.0 min (10,418 irreducible k-points) on 32 vCPUs.", "Together these used 16 vCPU-hours."]}}